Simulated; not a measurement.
{"formula": "La2Pd5Sn3", "space_group": "Ibam", "property": "Mössbauer parameters", "of": {"nucleus": "119Sn"}, "method": {"name": "r²SCAN", "program": "dft", "known_error": "In our tests its isomer shifts missed 27 measured ones by 0.12 mm/s on average, and its splittings were typically a quarter off, and too large for tin(II)."}, "notes": ["The parameters are for atoms at rest. Velocities are for the γ ray of 23.87 keV. The splitting has the sign of eQVzz, for the excited level's tabulated quadrupole moment Q of −132 mb (Stone, IAEA, INDC(NDS)-0833, 2021). A site's number counts its element's sites in the structure's order.", "The isomer shift is against CaSnO₃ or SnO₂, from the density at the nucleus by a straight line that is fitted to the measured shifts of 27 sites. How well it ranks similar crystals hasn't been tested.", "Spin–orbit coupling is left out, which can move the gradients at and beside Sn. In our tests it moved some heavy elements' by next to nothing, and Bi's in Bi₂Se₃ by over half.", "Where the asymmetry is near 1, the signs and Vzz's axis say little."], "values": {"sites": {"Sn1": {"isomer_shift_mm_per_s": 1.79, "quadrupole_splitting_mm_per_s": -1.28, "Vzz_1e21_V_per_m2": 15.0, "asymmetry": 0.4, "Vzz_axis": "along c"}, "Sn2": {"isomer_shift_mm_per_s": 1.69, "quadrupole_splitting_mm_per_s": -0.43, "Vzz_1e21_V_per_m2": 4.56, "asymmetry": 0.89, "Vzz_axis": "along c"}}, "mean_isomer_shift_mm_per_s": 1.73}, "structure": {"cell": {"a": 11.008, "b": 12.595, "c": 6.333}, "sites": [["La", "8j", 0.2303, 0.1283, 0], ["Pd", "4a", 0, 0, 0.25], ["Pd", "8g", 0, 0.284, 0.25], ["Pd", "8j", 0.1667, 0.397, 0], ["Sn", "4b", 0.5, 0, 0.25], ["Sn", "8j", 0.1022, 0.8566, 0]], "relaxed_in": "r²SCAN", "starting_structure": "a calculated one from the Alexandria database"}, "ground_state": {"method": "r²SCAN", "program": "dft", "energy_above_hull_meV_per_atom": 53, "magnetic_order": "none"}, "notes_on_the_results": {"notes": ["By Löwdin's projections, Sn1's valence shell holds 1.40 s and 2.83 p electrons, of which the p orbital along the axis of Vzz holds 0.79 electrons, and the two across it 1.02 each on average; Sn2's valence shell holds 1.35 s and 2.92 p electrons, of which the p orbital along the axis of Vzz holds 0.94 electrons, and the two across it 0.99 each on average. These counts move charge from anions to cations, so they compare only between sites with like neighbours, and to about 0.03 electron. In our tests such counts followed large changes of a gradient, but not always those of about 10%. In a few test crystals an s electron was worth about +3.6 mm/s of shift, and a p electron −0.4."]}, "run_times": {"this_property": ["r²SCAN single point with electric field gradients, 2 runs (20 atoms): 43 s (256 k-points) and 54 s (500 k-points) on 16 vCPUs (Intel Xeon).", "r²SCAN single point (20 atoms, 256 k-points): 48 s on 16 vCPUs (Intel Xeon).", "Together these used 39 vCPU-minutes."]}}